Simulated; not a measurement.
{"formula": "Na2In2Se3S", "space_group": "C2", "property": "relaxed structure and formation energy", "method": {"name": "r²SCAN+rVV10", "program": "dft"}, "notes": ["A learned potential took the relaxation's first steps, and DFT finished it. No distortion of lower symmetry was looked for, except any that an order of spins or orbitals brings, so the crystal may be unstable against one.", "The hull is built from a list of measured and predicted phases of these elements, in the same method. Most of those were relaxed by a learned potential and then loosely by DFT, which in a few left the potential's cell as it was.", "A label such as Se1 counts that element's sites, in the structure's order.", "The formation energy is relative to bcc Na, fcc In, trigonal Se and orthorhombic S₈.", "Our list of phases has no other structure of this formula, so none was compared.", "The gap in r²SCAN+rVV10 is typically 20 to 30% too narrow, by our tests."], "structure": {"cell": {"a": 11.921, "b": 6.788, "c": 6.721, "beta": 123.3}, "sites": [["Na", "4c", 0.1143, 0, 0.8552], ["In", "4c", 0.1234, 0.5148, 0.3775], ["Se", "2a", 0, 0.2973, 0], ["Se", "4c", 0.2501, 0.2641, 0.7202], ["S", "2b", 0, 0.7199, 0.5]], "relaxed_in": "r²SCAN+rVV10", "before_relaxation": {"source": "a calculated one from the Open Quantum Materials Database", "space_group": "C2", "cell": {"a": 12.827, "b": 6.615, "c": 6.56, "beta": 119.52}, "sites": [["Na", "4c", 0.1189, 0, 0.8588], ["In", "4c", 0.1231, 0.5171, 0.3781], ["Se", "2a", 0, 0.2993, 0], ["Se", "4c", 0.2499, 0.2667, 0.7205], ["S", "2b", 0, 0.7232, 0.5]]}}, "values": {"formation_energy_eV_per_atom": -0.991, "energy_above_hull_meV_per_atom": 49, "cohesive_energy_eV_per_atom": 3.33, "band_gap_eV": 2.02, "gap_is_direct": true, "least_direct_gap_eV": 2.02, "density_g_per_cm3": 3.98, "volume_Å3_per_atom": 28.41, "magnetic_order": "none", "dimensions_of_bonding": 3, "is_polar": true, "nearest_neighbours_Å": {"In–S": 2.47, "In–Se": 2.58, "Na–S": 2.76}, "neighbours": {"Na": "1 S at 2.76 Å and 3 Se (1 at 2.87, 1 at 2.88 and 1 at 2.89 Å) [NaSSe₃, with angles of 97 to 132°]", "In": "1 S at 2.47 Å and 3 Se (2 at 2.58 and 1 at 2.59 Å) [InSSe₃ tetrahedron, angles 103 to 122°]", "Se1": "2 In at 2.59 Å (110° apart) and 2 Na at 2.89 Å", "Se2": "2 In at 2.58 Å (110° apart) and 2 Na at 2.87 and 2.88 Å", "S": "2 In at 2.47 Å (111° apart) and 2 Na at 2.76 Å"}, "shortest_distances_of_other_pairs_Å": {"Na–Na": 3.99}, "lowest_mixture_of_other_formulas": [{"formula": "NaInSe2", "space_group": "R-3m", "share_of_atoms": 0.75, "formation_energy_eV_per_atom": -1.013, "structure_is_from": "the Materials Project"}, {"formula": "NaInS2", "space_group": "R-3m", "share_of_atoms": 0.25, "formation_energy_eV_per_atom": -1.121, "structure_is_from": "the Materials Project"}], "energy_above_that_mixture_meV_per_atom": 49}, "measured": ["Measured on NaInS0.5Se1.5 (alloy, R-3m): band gap 2.48 eV (optical reflectance)."], "notes_on_the_results": {"notes": ["Through its 3 Se and 1 S, Na shares corners with 4 Na (Na–S/Se–Na 91 to 98°) and 8 In. Through its 3 Se and 1 S, In shares corners with 8 Na and 4 In (In–S/Se–In 110 to 111°).", "No moments survive from a start with parallel spins.", "The band gap is direct, at Γ."], "on_the_method": {"known_error": "On compounds with a large volume per atom in our tests, it missed measured formation enthalpies by 0.06 eV per atom and volumes by 1.7% on average. Its competing phases and elements may have used any of our builds. Put on one zero, their energies agreed within 0.13 meV per atom in nine of ten, but about one magnetic run in fifty ended in another state."}}, "run_times": {"relaxation_and_ground_state": ["The learned potential PET-MAD, first guess at the structure, which DFT may not use (8 atoms): 10 s on 4 vCPUs (AMD EPYC).", "r²SCAN+rVV10 single point, 2 runs (8 atoms): 31 s (48 k-points, spin-polarised) and 46 s (180 k-points) on 4 vCPUs (Intel Xeon).", "r²SCAN+rVV10 relaxation (8 atoms, 48 k-points, 6 steps): 16 s on 16 vCPUs (Intel Xeon).", "r²SCAN+rVV10 single point with band energies, 2 runs (8 atoms, 48 k-points): 16 s (bands at 68 k-points) and 21 s (bands at 5 k-points) on 4 vCPUs.", "Together these used 13 vCPU-minutes."]}}